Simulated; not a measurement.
{"material": "ZrO2 with La on 6.25% of the cation sites and compensating vacancies on 1.56% of the O sites, with the dopants in quasi-random arrangement 3, stress-free", "series": ["ZrO2 with 2 La on cation sites and 1 anion vacancy, in a cell of 32 formula units, stress-free: the dopants' arrangement changes", "ZrO2 with 2 X on cation sites and 1 anion vacancy, in a cell of 32 formula units, with the dopants in quasi-random arrangement 3, stress-free: the element X changes", "ZrO2 with 2n La on cation sites and n anion vacancies, in a cell of 32 formula units, with the dopants in quasi-random arrangement 3, stress-free: the number n changes"], "method": "Plane-wave PAW DFT in our DFT code, with static nuclei, in a neutral periodic cell of 32 formula units, Zr30La2O63. Structures were searched with the learned potential PET-MAD, which also proposed the steps, and relaxed on r²SCAN+rVV10's forces at the k-point (¼, ¼, ¼). Values in r²SCAN, PBEsol and LDA are each relaxed again in that functional, on its own lattice, and HSE06's are single points on the r²SCAN+rVV10 structures. Energies, gaps and charges are taken on four k-points that include Γ, after a search for lower electronic states, which also tries spin in the main method, and in the others if the gap is narrow. A gap is between the last filled and the first empty level there, a defect's included. The smooth cutoff is centred at 570 eV, or 510 eV in HSE06. The cell's edges are free and its angles held. The polar phase's long axis is a, its polar and spacer layers alternate along b, and its polar axis is c. Space groups are those of the pure oxides. The starting state was tested for a plateau by relaxing its atoms further, towards 0.001 eV/Å, and then its cell if they moved, and any fall of over 0.5 meV per formula unit was kept. The reversed states and any minimum on a route weren't tested so. The cations are in one fixed quasi-random arrangement. Coordinations are Hoppe's effective ones, with their weighted bond lengths. The dopants' and vacancies' sites aren't searched again in the reversed state, so it can differ in energy. Uniform reversal is a climbing elastic band on which the rows of anions along c are held in step, as is the ions' net shift along a and b. The atoms are otherwise free. A barrier is its top over the starting state. That top wasn't tested for a second unstable direction, so a lower way may lie beside it. The polarisation is half the charge that a reversal moves along c, by Berry phases. Those phases, and the images' and the reversed state's energies, are at (¼, ¼, ¼). The steepest slope is the field along c at which the band's own path would run downhill throughout. Nothing is relaxed in a field, so it only estimates the intrinsic coercive field. Real films switch by nuclei and moving walls, at lower fields. The free path holds no atoms, and its barrier depends on the cell's size. It was searched with PET-MAD, on which its way between the saddles rests. The other methods have only the saddle that is highest in the main one.", "known_errors": ["The checks against measurements give mean differences, for r²SCAN+rVV10 unless another method is named. Our marks were set beforehand. A value's is in brackets, and changes between compositions or stresses have to be within 50% of their size, with 80% going the right way.", "The polarisation by the tetragonal route, against spontaneous ones inferred from Y-doped HfO2 films: 12% off on 3 values (mark 20%). This met our marks.", "That polarisation, against √3 times the remanent one of (111) HfO2 films with Ce, Y or Zr: 2.1 times as large on 5 values (mark 20%); the changes are 46% off; 2 of 2 go the right way. This missed our marks. A remanent value counts only the part of a film that is polar and switches.", "The steepest slope of a uniform reversal's energy against its polarisation, on the route where it's least, against the coercive fields along c of (111) HfO2 films with Ce, Y or Zr: 7.7 times as large on 5 values (mark 50%). This missed our marks. Films switch by nuclei and moving walls.", "Barriers have no measured values. Other dopants weren't checked, nor the effects of vacancies or strain.", "VASP's r²SCAN+rVV10 differs by 4% on 22 barriers (of 74 meV per formula unit on average).", "In undoped crystals, on 24 barriers (of 106 meV per formula unit on average), the differences from the RPA are 5% for r²SCAN+rVV10, 7% for r²SCAN, 5% for PBEsol, 9% for LDA and 12% for HSE06.", "The free path is searched twice, the second time harder, and the lower sound one is kept. ", "Our DFT code warns that the Berry phases' mesh is coarse, but 2×2×4 k-points changed 15 polarisations by 0.3% at most.", "Another quasi-random arrangement of the dopants changed 48 uniform barriers by 11% on average, and 37 meV per formula unit at most."], "starting_state": {"r²SCAN+rVV10": {"a_b_c_A": [5.284, 5.107, 5.136], "volume_per_cation_site_A3": 34.65, "by_element": {"La": {"coordination": 7.2, "bond_A": 2.413, "bader_charge_e": 2.15}, "Zr": {"coordination": 6.6, "bond_A": 2.145, "bader_charge_e": 2.69}, "O": {"coordination": 3.3, "bond_A": 2.152, "bader_charge_e": -1.35}}, "mean_anion_shifts_from_fluorite_A": {"tetragonal_along_a": 0.317, "polar_along_c": 0.238, "antipolar_along_c": 0.229}}, "gap_eV": {"r²SCAN+rVV10": 4.05, "HSE06": 5.16}}, "uniform_reversal": {"by the tetragonal structure": {"motion": "The threefold oxygens go back through their fluorite sites, and the same layers end polar.", "barrier_meV_per_formula_unit": {"r²SCAN+rVV10": 14.9, "r²SCAN": 15.9, "HSE06": 16.2}, "polarisation_uC_per_cm2": {"r²SCAN+rVV10": 41.1, "r²SCAN": 40.1, "PBEsol": 41.9, "LDA": 39.9}, "steepest_slope_as_a_field_there_and_back_MV_per_cm": {"r²SCAN+rVV10": [5.5, 4.8], "r²SCAN": [5.7, 5.2], "PBEsol": [5.3, 4.5], "LDA": [6.3, 7.1]}, "reversed_state's_energy_meV_per_formula_unit": {"r²SCAN+rVV10": 2.7, "r²SCAN": 2.6, "PBEsol": 1.9, "LDA": 0.3}, "r²SCAN+rVV10": {"tetragonal_minimum": "yes", "note": "A structure on the way lies below both polar states, so they're only metastable against it.", "anions'_mean_travel_against_the_cations_A": 0.45, "effective_charge_of_an_anion_over_that_travel_e": -2.01, "images": {"charge_switched_uC_per_cm2": [0.0, 5.9, 12.4, 19.9, 28.1, 37.1, 44.7, 52.5, 59.5, 66.4, 72.0, 77.3, 82.3], "energy_meV_per_formula_unit": [0.0, 3.6, 11.2, 15.0, 10.7, 1.7, -3.0, 1.8, 9.7, 13.1, 10.7, 5.5, 2.7], "largest_force_left_eV_per_A": 0.04}}, "top": {"r²SCAN+rVV10": {"a_b_c_A": [5.247, 5.126, 5.137], "volume_per_cation_site_A3": 34.55, "by_element": {"La": {"coordination": 7.7, "bond_A": 2.424, "bader_charge_e": 2.15}, "Zr": {"coordination": 6.4, "bond_A": 2.143, "bader_charge_e": 2.69}, "O": {"coordination": 3.2, "bond_A": 2.153, "bader_charge_e": -1.35}}, "mean_anion_shifts_from_fluorite_A": {"tetragonal_along_a": 0.264, "polar_along_c": 0.122, "antipolar_along_c": 0.102}}, "gap_eV": {"r²SCAN+rVV10": 4.33, "HSE06": 5.46}}}, "with the layers changing roles": {"motion": "The spacer layers turn polar as the polar ones turn into spacers. Halfway is the Pbcn structure, or the tetragonal one where the antipolar shift vanishes.", "barrier_meV_per_formula_unit": {"r²SCAN": 27.1, "PBEsol": 26.8}, "polarisation_uC_per_cm2": {"r²SCAN+rVV10": 44.3, "r²SCAN": 42.5, "PBEsol": 44.8, "LDA": 45.8}, "steepest_slope_as_a_field_there_and_back_MV_per_cm": {"r²SCAN": [5.9, 5.9], "PBEsol": [5.9, 5.5], "LDA": [6.1]}, "reversed_state's_energy_meV_per_formula_unit": {"r²SCAN+rVV10": 13.6, "r²SCAN": 12.0, "PBEsol": 13.4, "LDA": 17.2}, "no_field": "In r²SCAN+rVV10 the band takes another way, or is too irregular for one.", "antipolar_shift_near_halfway_A": {"r²SCAN+rVV10": 0.02, "r²SCAN": 0.01, "PBEsol": 0.01, "LDA": 0.03}, "r²SCAN+rVV10": {"anions'_mean_travel_against_the_cations_A": 0.493, "effective_charge_of_an_anion_over_that_travel_e": -1.98, "images": {"charge_switched_uC_per_cm2": [0.0, 8.9, 17.4, 24.2, 29.2, 27.6, 20.6, 24.7, 29.0, 54.8, 70.8, 80.2, 88.6], "energy_meV_per_formula_unit": [0.0, 6.3, 15.9, 18.7, 17.5, 18.0, 18.0, 19.0, 17.6, 11.9, 20.9, 13.6], "largest_force_left_eV_per_A": 0.03}}, "top": {"r²SCAN+rVV10": {"a_b_c_A": [5.268, 5.137, 5.135], "volume_per_cation_site_A3": 34.74, "by_element": {"La": {"coordination": 7.4, "bond_A": 2.415, "bader_charge_e": 2.15}, "Zr": {"coordination": 6.3, "bond_A": 2.137, "bader_charge_e": 2.69}, "O": {"coordination": 3.2, "bond_A": 2.146, "bader_charge_e": -1.35}}, "mean_anion_shifts_from_fluorite_A": {"tetragonal_along_a": 0.293, "polar_along_c": -0.144, "antipolar_along_c": 0.111}}, "gap_eV": {"r²SCAN+rVV10": 4.33, "HSE06": 5.43}}}, "across the cation planes": {"motion": "The threefold oxygens go on through a plane of cations, by the Pbcm structure. That moves charge the opposite way to the other two routes.", "barrier_meV_per_formula_unit": {"r²SCAN+rVV10": 131.2, "r²SCAN": 139.1, "PBEsol": 133.3, "LDA": 137.8, "HSE06": 155.8}, "polarisation_uC_per_cm2": {"r²SCAN+rVV10": 69.2, "r²SCAN": 70.3, "PBEsol": 69.3, "LDA": 70.2}, "reversed_state's_energy_meV_per_formula_unit": {"r²SCAN+rVV10": 35.2, "r²SCAN": 33.6, "PBEsol": 31.1, "LDA": 35.0}, "no_field": "In r²SCAN+rVV10, r²SCAN, PBEsol and LDA the band takes another way, or is too irregular for one.", "r²SCAN+rVV10": {"anions'_mean_travel_against_the_cations_A": 0.757, "effective_charge_of_an_anion_over_that_travel_e": -2.01, "images": {"charge_switched_uC_per_cm2": [0.0, 7.6, 16.6, 29.4, 44.6, 59.3, 73.1, 95.3, 112.9, 126.0, 136.7, 138.6, 138.4], "energy_meV_per_formula_unit": [0.0, 8.5, 26.5, 60.0, 97.1, 123.0, 131.1, 115.9, 88.2, 66.0, 65.4, 62.2, 35.2], "largest_force_left_eV_per_A": 0.04}}, "top": {"r²SCAN+rVV10": {"a_b_c_A": [5.312, 5.033, 5.105], "volume_per_cation_site_A3": 34.12, "by_element": {"La": {"bond_A": 2.427, "bader_charge_e": 2.14}, "Zr": {"coordination": 6.1, "bond_A": 2.125, "bader_charge_e": 2.67}, "O": {"coordination": 3.0, "bond_A": 2.121, "bader_charge_e": -1.34}}, "mean_anion_shifts_from_fluorite_A": {"tetragonal_along_a": 0.331, "polar_along_c": 0.634, "antipolar_along_c": 0.63}}, "gap_eV": {"r²SCAN+rVV10": 3.85, "HSE06": 4.93}}}}, "easiest_uniform_route": {"r²SCAN+rVV10": "by the tetragonal structure", "r²SCAN": "by the tetragonal structure", "LDA": "by the tetragonal structure", "HSE06": "by the tetragonal structure"}, "lowest_free_path_found": {"search": "PET-MAD relaxed 14 paths, towards 3 reversed states. The one that was kept, by its r²SCAN+rVV10 top, began as the route by the tetragonal structure, taken as a moving front. It has 2 high summits in PET-MAD, of which r²SCAN+rVV10 refined 1.", "barrier_meV_per_formula_unit": {"r²SCAN+rVV10": 10.2, "r²SCAN": 11.3, "PBEsol": 9.3, "LDA": 4.4, "HSE06": 11.5}, "r²SCAN+rVV10": {"barrier_eV_per_cell": 0.33, "barrier_over_the_lowest_uniform_one": 0.68, "rows_of_oxygen_at_the_top": {"under a fifth of the way": 3, "on their way": 5, "over four fifths of the way": 0}}, "top": {"r²SCAN+rVV10": {"a_b_c_A": [5.249, 5.124, 5.139], "volume_per_cation_site_A3": 34.55, "by_element": {"La": {"coordination": 7.7, "bond_A": 2.428, "bader_charge_e": 2.15}, "Zr": {"coordination": 6.4, "bond_A": 2.142, "bader_charge_e": 2.69}, "O": {"coordination": 3.3, "bond_A": 2.153, "bader_charge_e": -1.35}}, "mean_anion_shifts_from_fluorite_A": {"tetragonal_along_a": 0.27, "polar_along_c": 0.121, "antipolar_along_c": 0.1}}, "gap_eV": {"r²SCAN+rVV10": 4.31, "HSE06": 5.44}}}, "changes": {"from": "ZrO2 with La on 6.25% of the cation sites and compensating vacancies on 1.56% of the O sites, stress-free", "the barrier to uniform reversal by the tetragonal structure, in meV per formula unit": {"r²SCAN+rVV10": -32.2, "r²SCAN": -31.8, "HSE06": -28.2, "methods_agree_on_the_sign": "yes"}, "the barrier to uniform reversal with the layers changing roles, in meV per formula unit": {"r²SCAN+rVV10": -8.4, "r²SCAN": -7.5, "HSE06": -7.6, "methods_agree_on_the_sign": "yes among these, but there is no value in LDA", "note": "The other case's record lists a doubt on this."}, "the barrier to uniform reversal across the cation planes, in meV per formula unit": {"r²SCAN+rVV10": 7.5, "r²SCAN": 4.6, "PBEsol": 6.9, "LDA": 13.3, "HSE06": 3.2, "methods_agree_on_the_sign": "yes"}, "the barrier on the lowest free path found, in meV per formula unit": {"r²SCAN+rVV10": -20.4, "r²SCAN": -17.8, "PBEsol": -18.8, "LDA": -20.9, "HSE06": -15.8, "methods_agree_on_the_sign": "yes", "note": "The two paths lead to different reversed states, by different routes, which the methods can rank differently."}, "the polarisation that reverses by the tetragonal structure, in μC/cm²": {"r²SCAN+rVV10": -4.3, "r²SCAN": -3.6, "PBEsol": -4.3, "LDA": -5.4, "methods_agree_on_the_sign": "yes"}, "the polarisation that reverses across the cation planes, in μC/cm²": {"r²SCAN+rVV10": 3.8, "r²SCAN": 3.5, "PBEsol": 3.6, "LDA": 4.5, "methods_agree_on_the_sign": "yes"}}, "r²SCAN+rVV10_structure_at_the_top_by_the_tetragonal_structure": {"cell_A": [[10.494, 0.0, 0.0], [0.0, 10.253, 0.0], [0.0, 0.0, 10.275]], "fractional_positions": {"La": "0.0010 0.0038 0.0138; 0.2480 0.2521 0.5074", "Zr": "0.0039 0.9928 0.5144; 0.9838 0.2418 0.2788; 0.9858 0.2392 0.7544; 0.9941 0.5065 0.0047; 0.0108 0.5083 0.5079; 0.0033 0.7389 0.2599; 0.9942 0.7417 0.7574; 0.2427 0.0069 0.2599; 0.2410 0.0022 0.7573; 0.2635 0.2393 0.0004; 0.2646 0.5055 0.2615; 0.2404 0.4991 0.7696; 0.2577 0.7464 0.0129; 0.2617 0.7470 0.5143; 0.5047 0.9996 0.0064; 0.5112 0.0078 0.5055; 0.4914 0.2449 0.2500; 0.4953 0.2461 0.7540; 0.5091 0.5016 0.0044; 0.5169 0.5121 0.4999; 0.4949 0.7523 0.2561; 0.4916 0.7467 0.7559; 0.7406 0.0119 0.2529; 0.7418 0.9955 0.7527; 0.7484 0.2442 0.0000; 0.7518 0.2511 0.5143; 0.7478 0.5076 0.2502; 0.7394 0.5062 0.7542; 0.7556 0.7536 0.0098; 0.7626 0.7474 0.4987", "O": "0.1419 0.1549 0.1456; 0.0967 0.1132 0.3810; 0.1279 0.1133 0.6384; 0.1200 0.1488 0.8776; 0.1328 0.3834 0.3425; 0.0868 0.3820 0.6523; 0.1609 0.4003 0.9309; 0.1419 0.6001 0.1363; 0.1165 0.6353 0.3924; 0.1493 0.6213 0.6374; 0.0998 0.6370 0.8891; 0.1110 0.8650 0.1610; 0.1757 0.8917 0.4139; 0.0904 0.8725 0.6520; 0.1676 0.8820 0.9003; 0.3886 0.1195 0.1307; 0.3680 0.1079 0.3759; 0.3955 0.1111 0.6396; 0.3605 0.1025 0.8865; 0.3411 0.3649 0.1469; 0.4135 0.3790 0.3865; 0.3432 0.3644 0.6759; 0.4169 0.3503 0.9109; 0.3990 0.6210 0.1344; 0.3639 0.6227 0.3852; 0.4017 0.6159 0.6321; 0.3530 0.6094 0.8889; 0.3477 0.8667 0.1555; 0.4242 0.8550 0.4131; 0.3371 0.8558 0.6635; 0.4147 0.8461 0.9139; 0.6316 0.1281 0.1324; 0.6063 0.1447 0.3863; 0.6424 0.1290 0.6371; 0.6038 0.1370 0.8894; 0.6071 0.3787 0.1445; 0.6721 0.3978 0.3991; 0.5895 0.3818 0.6383; 0.6589 0.3901 0.8964; 0.6454 0.6268 0.1278; 0.6160 0.6409 0.3777; 0.6490 0.6325 0.6271; 0.6035 0.6319 0.8801; 0.5972 0.8826 0.1517; 0.6711 0.8989 0.4076; 0.5869 0.8876 0.6561; 0.6569 0.8935 0.9055; 0.8704 0.1445 0.1406; 0.8527 0.1159 0.3847; 0.8878 0.1144 0.6295; 0.8460 0.1195 0.8740; 0.8889 0.3945 0.1664; 0.9165 0.3458 0.4374; 0.8299 0.3531 0.6734; 0.9145 0.3474 0.9179; 0.8934 0.6380 0.1305; 0.8649 0.6059 0.3852; 0.8964 0.6124 0.6361; 0.8512 0.6024 0.8915; 0.8438 0.8763 0.1509; 0.9206 0.8486 0.4025; 0.8408 0.8636 0.6412; 0.8937 0.8483 0.8873"}}, "run_times": ["tighter r²SCAN+rVV10 relaxations of the phases in our DFT code, 4 runs (95 atoms): 70 to 215 s each on 8 vCPUs (Intel Xeon).", "one route's r²SCAN+rVV10 relaxations and elastic bands in our DFT code, with starts and steps from PET-MAD, 3 runs (95 atoms): 381 to 504 s each on 16 vCPUs (AMD EPYC).", "a search for paths with PET-MAD, and its r²SCAN+rVV10 saddles in our DFT code, 2 runs (95 atoms): 1,395 to 2,391 s each on 16 vCPUs (Intel Xeon).", "r²SCAN+rVV10 single points in our DFT code, with a search for lower electronic states and Bader charges (95 atoms): 1,634 s on 8 vCPUs (Intel Xeon).", "the phases, bands and saddle relaxed again in r²SCAN, in our DFT code, with steps from PET-MAD (95 atoms): 1,574 s on 8 vCPUs (Intel Xeon).", "tighter r²SCAN relaxations of the phases in our DFT code (95 atoms): 285 s on 8 vCPUs (Intel Xeon).", "r²SCAN single points in our DFT code, with a search for lower electronic states (95 atoms): 856 s on 8 vCPUs (Intel Xeon).", "the phases, bands and saddle relaxed again in PBEsol, in our DFT code, with steps from PET-MAD (95 atoms): 1,305 s on 8 vCPUs (AMD EPYC).", "tighter PBEsol relaxations of the phases in our DFT code (95 atoms): 555 s on 8 vCPUs (Intel Xeon).", "PBEsol single points in our DFT code, with a search for lower electronic states (95 atoms): 127 s on 8 vCPUs (AMD EPYC).", "the phases, bands and saddle relaxed again in LDA, in our DFT code, with steps from PET-MAD (95 atoms): 2,790 s on 8 vCPUs (Intel Xeon).", "tighter LDA relaxations of the phases in our DFT code (95 atoms): 494 s on 8 vCPUs (Intel Xeon).", "LDA single points in our DFT code, with a search for lower electronic states (95 atoms): 402 s on 8 vCPUs (Intel Xeon).", "HSE06 single points in our DFT code, with a search for lower electronic states (95 atoms): 2,256 s on 16 vCPUs (Intel Xeon).", "r²SCAN+rVV10 single points in our DFT code, with a search for lower electronic states and Berry phases (95 atoms): 905 s on 16 vCPUs (AMD EPYC).", "r²SCAN single points in our DFT code, with a search for lower electronic states and Berry phases (95 atoms): 2,252 s on 8 vCPUs (Intel Xeon).", "PBEsol single points in our DFT code, with a search for lower electronic states and Berry phases (95 atoms): 393 s on 8 vCPUs (Intel Xeon).", "LDA single points in our DFT code, with a search for lower electronic states and Berry phases (95 atoms): 473 s on 8 vCPUs (Intel Xeon)."]}